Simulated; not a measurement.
{"step": "Ni(CH2CHCH2)2* → Ni(CH2CHCH2)* + CH2CHCH2*", "covered_by": "Ni*, 21 in the cell, or 22.4 a nm²", "face": "NiAl(110)", "about": "Part of a network of reactions for the thermal atomic layer deposition of NiAl on itself. The slab was cut from the crystal at rev-vdW-DF2's lattice (a = 2.881 Å), and is 6.2 Å thick, with its lowest 50% of atoms held and Al and Ni outermost. In rev-vdW-DF2 it had the lowest surface energy of 8 endings of 5 low-index faces that aren't polar, each in its smallest cell, at chemical potentials midway between those of the film's equilibria with its two neighbouring solids. In rev-vdW-DF2's tests of this slab with Cl, CO and an adatom, a finer k-mesh than the energies' moved an energy of adsorption by up to 0.02 eV (1.2%), a wider cell (where the site was the same) by 0.01 eV (1.1%), and more held layers by 0.04 eV (2.9%), where the percentages are of those energies' mean size.", "method": "Plane-wave PAW DFT in our DFT code. rev-vdW-DF2 made the structures and vibrations, from starts that learned potentials proposed, and r²SCAN+rVV10, optB88-vdW and RPBE are single points on those structures. optB88-vdW is close kin to rev-vdW-DF2, so their agreement shows little. RPBE has no dispersion, so it binds large fragments too weakly, to the slab and to each other. A star marks what is adsorbed. Energies are electronic, with no zero-point energy unless they say so. PET-MAD ran with D3 dispersion. The slab is Al32Ni32, with its lowest 32 atoms held, in a cell of 0.94 nm² by 25 Å, with a dipole correction. Its k-mesh is 2×2 shifted for structures and 3×3 for energies, which are extrapolated from a Gaussian smearing of 0.2 eV. Each energy had a search for lower electronic states. rev-vdW-DF2's also tested for a magnet, and the other methods have spin only where it found one. But r²SCAN+rVV10, which favours magnets, was tried with spin on this layer in any case. In a bond or a structure the slab's atoms are marked (s) and the layer's (l), and z is from the slab's highest atom under the layer alone. Atoms count as bonded within 1.22 times the sum of their covalent radii plus 0.1 Å, and hollows of different stacking aren't told apart. Wavenumbers are with the slab held still, so by the reduced mass the stretch of a bond to one of its atoms is too low, by up to about half where that atom is much the lighter. The layer is held still too, so the stretch of a heavy atom's bond to one of its light atoms can be several times too low. The layer serves as the surface. Its atoms stay near their places in the lowest arrangement found in which all touch the slab, and none of the slab's moves by over about 1.8 Å. Each energy is taken against that layer alone. Whatever the equation names is added to the whole layer. Whether such a layer would form, or last at a process's temperature, isn't tested here. Each reactant and product is at its lowest found, in a cell of its own with the whole layer.", "the_layer_alone_in_rev-vdW-DF2": {"copies_by_their_bonds": {"Ni to 1 Al and 1 Ni": 8, "Ni to 2 Al and 1 Ni": 6, "Ni to 1 Al": 4, "Ni to 2 Al and 2 Ni": 2, "Ni to 1 Ni": 1}, "contacts_of_bonding_length_between_copies": {"Ni–Ni": 63}}, "search": "The learned potential PET-MAD began 32 scans, and refined the lowest. DFT tried 3 of its lowest paths, and a lower one may exist. Moves between sites are taken to be faster than the step.", "known_errors": ["Against 15 barriers of small molecules on Ru, Rh, Ir and NiAl, derived from measurements (three are those of functionals that match molecular beams, one of them RPBE), the mean absolute error was 0.41 eV (46% of the mean size) in rev-vdW-DF2, 0.50 (55%) in r²SCAN+rVV10, 0.35 (39%) in optB88-vdW and 0.16 (18%) in RPBE. On average rev-vdW-DF2 put the 7 from the gas 0.56 eV (77%) too low, the 5 splittings on the surface 0.29 eV (31%) too low and the 3 recombinations 0.28 eV (22%) too high. In rev-vdW-DF2, 29 differences between them of over 0.2 eV (0.87 on average) were 58% off, and 86% had the right sign. So rev-vdW-DF2 missed our pass mark (0.2 eV and 25%, with differences under 50% off and 85% right in sign). RPBE met it. Trends between faces are barely tested. No measured case had a halogen, a precursor or a large ligand, or was on Mo or a silicide.", "In all 26 whole reactions that were checked against tabulated enthalpies (of metal halides, carbonyls and RuO₄), all four methods put the way from the gaseous precursor to the film too far uphill, by a mean 1.6 to 1.9 eV a molecule (47% to 57% of the mean size). Their spread doesn't show this error, and how it's shared among the steps is unknown.", "That check is of clean faces. Among spectators only two values were checked, water's binding among O on Ru and CO's barrier to burning among O on Rh (with 0.44 of a layer, against the measured 0.5), and the mean absolute error was 0.18 eV (20% of the mean size) in rev-vdW-DF2, 0.33 (37%) in r²SCAN+rVV10, 0.18 (21%) in optB88-vdW and 0.27 (30%) in RPBE. These are too few for a pass.", "A lower arrangement may exist. A fragment that is no step's reactant has seldom had such a start.", "Of 161 random states and tops on covered faces, a search twice as long from another seed found one lower by over 0.1 eV for 29 (18%), by 1.12 eV at most, and only a higher one for 25. It found one for 1 of the 2 that had none.", "In 14 random cases with no spin in the narrower cells, VASP's r²SCAN+rVV10 gave the saddles' heights over their two ends within 0.008 eV of this program's on average (1.0% of their mean size), and 0.04 eV at worst."], "outcome": "The top is a saddle that was converged on DFT's forces, with a negative curvature along its mode. DFT relaxations from its two sides gave the structures before and after it. Those could stop at 0.05 eV/Å, so either may be a shelf and no true minimum. The saddle's mode hardly changes the reacting Ni–C distance, so it's mainly another motion, such as a turn, a slide or an approach to the slab.", "top_above_the_reactants_eV": {"covered": {"r²SCAN+rVV10": 0.42, "optB88-vdW": 0.4, "RPBE": 0.52}, "clean": {"rev-vdW-DF2": 0.13, "r²SCAN+rVV10": 0.22, "optB88-vdW": 0.04, "RPBE": -0.07}}, "top_above_the_free_molecule_eV": {"covered": {"r²SCAN+rVV10": -3.17, "optB88-vdW": -3.08, "RPBE": -1.66, "signs": "agree"}, "clean": {"rev-vdW-DF2": -0.84, "r²SCAN+rVV10": -0.87, "optB88-vdW": -0.96, "RPBE": 0.49}}, "rise_of_the_top_from_the_clean_face_eV": {"r²SCAN+rVV10": -2.29, "RPBE": -2.15, "signs": "agree"}, "rates": {"about": "By transition-state theory, at kT/h over the highest in free energy of the top and the two sides, with no tunnelling, diffusion or count of equivalent paths. Where two fragments meet, a constant is per site, and is to be multiplied by both coverages. The adsorbate's atoms vibrate harmonically on a rigid slab, with imaginary modes and those under 50 cm⁻¹ raised to that, which understates the entropy of what is loosely bound. They leave out the layer's own vibrations and the entropy of its arrangements. The products apart have no energy here, so no rise to them is counted.", "°C": [200, 300, 400], "forward": {"rev-vdW-DF2_zero_point_change_to_the_top_eV": 0.01, "rev-vdW-DF2_prefactor_over_the_top_at_300_°C_per_s": "2.0e+12", "log10_rate_constant_per_s": {"rev-vdW-DF2": [7.8, 8.6, 9.2], "r²SCAN+rVV10": [7.7, 8.5, 9.1], "optB88-vdW": [7.9, 8.7, 9.2], "RPBE": [6.6, 7.6, 8.3], "range": [1.3, 1.1, 0.9], "range_without_RPBE": [0.2, 0.2, 0.1]}}, "from_the_gas": {"about": "Of an ideal gas that is trapped at every collision, and then either leaves or takes this step, on 15 sites a nm².", "collisions_per_site_and_s_at_10_Pa": [6800.0, 6200.0, 5700.0], "log10_chance_per_collision": {"rev-vdW-DF2": [0.0, 0.0, 0.0], "r²SCAN+rVV10": [0.0, 0.0, 0.0], "optB88-vdW": [0.0, 0.0, 0.0], "RPBE": [0.0, 0.0, 0.0], "range": [0.0, 0.0, 0.0], "range_without_RPBE": [0.0, 0.0, 0.0]}}}, "in_rev-vdW-DF2": {"apart": {"Ni(CH2CHCH2)2*": "Ni to 6 Ni; C to 1 Ni (×6)"}, "along_the_path": {"before": {"eV_against_the_top_on_the_structures_mesh": -0.01, "parting_Ni1–C2_Å": 2.3, "bonded": "Ni to 5 Ni; C to 1 Ni (×5)"}, "top": {"eV_against_the_top_on_the_structures_mesh": 0.0, "parting_Ni1–C2_Å": 2.33, "bonded": "Ni to 5 Ni; C to 1 Ni (×5)"}, "after": {"eV_against_the_top_on_the_structures_mesh": -0.46, "parting_Ni1–C2_Å": 3.27, "bonded": "Ni to 6 Ni; C to 1 Ni (×5)"}}, "at_the_top": {"bonds_to_the_slab_Å": {"Ni1–Ni(l)": [2.38, 2.38, 2.41, 2.45, 2.59], "C2–Ni(l)": [2.03], "C5–Ni(l)": [2.02], "C7–Ni(l)": [1.95], "C10–Ni(l)": [1.99], "C13–Ni(l)": [2.08]}, "own_bonds_Å": {"Ni1–C2": 2.33, "C2–C5": 1.44, "C5–C7": 1.45, "C10–C13": 1.41, "Ni1–C15": 1.98, "C13–C15": 1.45}, "bader_charge_e": -0.27, "bader_charges_e": {"Ni1": 0.25, "C2": -0.2, "C5": -0.1, "C7": -0.14, "C10": -0.13, "C13": -0.08, "C15": -0.17}, "work_function_eV": {"the_layer_alone": 5.3, "with_it": 4.2}, "wavenumbers_cm-1": "51 56 74 85 104 110 136 151 184 325 327 358 373 391 401 460 470 569 613 685 688 824 835 869 881 903 916 929 936 959 977 1170 1173 1182 1206 1342 1349 1400 1408 1421 1456 2899 2949 2958 2976 3012 3019 3024 3037 3048 3099", "moment_of_the_cell_μB": {"the_layer_alone": 1.29, "with_it": 0}, "structure_Å": "Ni1 0.00 0.00 3.57; C2 -0.79 -1.79 4.83; H3 0.26 -1.97 5.09; H4 -1.27 -0.96 5.35; C5 -1.61 -2.98 4.70; H6 -2.69 -2.87 4.87; C7 -1.09 -4.33 4.62; H8 -1.73 -5.12 5.03; H9 -0.02 -4.46 4.83; C10 1.59 3.55 4.59; H11 0.63 3.98 4.91; H12 2.45 4.21 4.65; C13 1.79 2.15 4.65; H14 2.82 1.77 4.59; C15 0.77 1.16 4.97; H16 1.17 0.29 5.51; H17 -0.13 1.59 5.45; Ni(l) -0.91 1.94 2.52; Ni(l) 0.99 0.85 1.50; Ni(l) 0.79 -1.49 1.85; Ni(l) -1.12 -0.21 1.48; Ni(l) -1.29 -2.15 2.89; Ni(l) -1.33 -4.74 2.73; Ni(l) 1.40 2.85 2.73"}}, "notes": ["Ni(CH2CHCH2)2* is bound differently on the clean face (Ni to 2 Al and 2 Ni; C to 1 Al (×2)), so the two faces' values are of unlike states.", "The two faces' tops are bound in unlike ways, so their difference includes a change of path.", "Where a top lies below the reactants or the products, the barrier is only the rise to the higher of those."], "doubts": ["Some of these results are doubtful; see the notes after them."], "notes_on_the_results": {"doubts": ["Ni(CH2CHCH2)2* moves an atom of the slab or the layer by 1.36 Å, so it doesn't simply lie on the face as that was cut.", "Ni(CH2CHCH2)2* has a moment in r²SCAN+rVV10 that differs from rev-vdW-DF2's by over 2 μB, so that energy may include the slab's own magnetism.", "In rev-vdW-DF2 2 of 5 starts of Ni(CH2CHCH2)2* didn't stay as they were. The lowest of those became Ni(CH2CHCH2)* + CH2CHCH2*, 0.22 eV below the given state, which may be short-lived.", "On a rigid slab the saddle has no imaginary mode, so its lowest one is left out of the rates.", "The top moves distant atoms of the slab or the layer by up to 0.48 Å, so its energy may include a change of the face itself.", "The top has a moment in r²SCAN+rVV10 that differs from rev-vdW-DF2's by over 2 μB, so that energy may include the slab's own magnetism.", "The layer alone has a moment in r²SCAN+rVV10 and RPBE that differs from rev-vdW-DF2's by over 2 μB, so that energy may include the slab's own magnetism.", "The layer alone had the program's warning on its electronic state: unconfirmed state."]}, "run_times": ["a search for a fragment's layers with the learned potential PET-MAD (86 atoms): 1,406 s on 16 vCPUs (AMD EPYC).", "anneals by molecular dynamics, and relaxations with a learned potential, and not DFT (85 atoms): 86 s on one shared H100.", "relaxations with a learned potential, and not DFT (85 atoms): 1 s on one shared H100.", "rev-vdW-DF2 relaxation of a slab in our DFT code, 5 runs (85 atoms): 142 to 215 s each on 16 vCPUs (AMD EPYC).", "rev-vdW-DF2 single point on a slab in our DFT code, with a search for lower electronic states, 4 runs (85 to 102 atoms): 182 to 507 s each on 16 vCPUs (AMD EPYC, Intel Xeon).", "a search for a fragment's poses with the learned potential PET-MAD (102 atoms): 2,459 s on 16 vCPUs (Intel Xeon).", "a search for a step's saddles with the learned potential PET-MAD (102 atoms): 1,901 s on 16 vCPUs (Intel Xeon).", "rev-vdW-DF2 search for a saddle and its ends in our DFT code, with the learned potential PET-MAD choosing the steps (102 atoms): 2,656 s on 16 vCPUs (Intel Xeon).", "r²SCAN+rVV10 single point on a slab in our DFT code, with a search for lower electronic states, 2 runs (85 to 102 atoms): 511 to 1,963 s each on 16 vCPUs (Intel Xeon).", "optB88-vdW single point on a slab in our DFT code, with a search for lower electronic states, 2 runs (85 to 102 atoms): 66 to 643 s each on 16 vCPUs (AMD EPYC, Intel Xeon).", "RPBE single point on a slab in our DFT code, with a search for lower electronic states, 2 runs (85 to 102 atoms): 32 to 316 s each on 16 vCPUs (AMD EPYC).", "r²SCAN+rVV10 single point on a slab in our DFT code, with a search for lower electronic states (102 atoms): 279 s on 32 vCPUs (AMD EPYC).", "rev-vdW-DF2 force constants of an adsorbate by finite differences in our DFT code, 3 runs (102 atoms): 398 to 1,021 s each on 16 vCPUs (AMD EPYC, Intel Xeon)."]}